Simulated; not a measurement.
{"formula": "Tl3Th2PuTe6", "space_group": "C2/m", "property": "electric field gradients and quadrupole couplings", "method": {"name": "r²SCAN+rVV10", "program": "dft", "known_error": "In our tests on 74 crystals, none a known magnet or with a U, 83 quadrupole couplings lay typically 10% from the measured ones, but small ones can be far off, and in four salts with nearly degenerate d orbitals Fe's Mössbauer splittings were mostly 1.6 to 3 times too large."}, "notes": ["The gradients are for atoms at rest. Vzz is the tensor's principal value of largest size. A coupling is the size of eQVzz/h, for the isotope's tabulated quadrupole moment Q (Stone, IAEA, INDC(NDS)-0833, 2021). A site's number counts its element's sites in the structure's order.", "Spin–orbit coupling is left out, which can move the gradients at and beside Tl, Th, Pu and Te. In our tests it moved some heavy elements' by next to nothing, and Bi's in Bi₂Se₃ by over half.", "We haven't compared a gradient at Tl1, Tl2 and Th with measurement, so the known error doesn't cover it.", "The gradients are those of the magnetic state, whose order, uneven filling of the orbitals or slight distortion can give a site a gradient or an asymmetry that the structure's symmetry forbids. Where it makes a site's atoms differ, the largest is given. An NQR line leaves out the hyperfine field of that order, which would split it.", "The remaining notes are on the crystal's structure and ground state.", "A partly filled 5f shell has several states in r²SCAN, and a calculation can end in one that is up to 0.1 eV per atom above the lowest, with another gap and another ranking of the magnetic orders. In our tests, r²SCAN's volumes for metals with moments on plutonium ran from 6% too small to 10% too large.", "The ground state's moments on plutonium are the spins alone, without the orbital moments that spin–orbit coupling brings. The real moments on plutonium, and their order, may be quite different, and in many such metals they vanish.", "DFT can miss strong correlation in the 5f bands of plutonium, so the real states at the Fermi level may be quite different.", "r²SCAN+rVV10 can give a metal moments that are too large, or that the real one lacks, and can choose the wrong order."], "caution": "Some of these results are doubtful; see the notes after them.", "values": {"sites": {"Tl1": {"Vzz_1e21_V_per_m2": -2.76, "asymmetry": 0.08}, "Tl2": {"Vzz_1e21_V_per_m2": -2.11, "asymmetry": 0.36}, "Th": {"Vzz_1e21_V_per_m2": -2.85, "asymmetry": 0.14, "Vzz_axis": "at 53° to its shortest bond (to Te)", "isotope": "229Th", "quadrupole_coupling_size_MHz": 214, "highest_NQR_line_MHz": 64.1}, "Pu": {"Vzz_1e21_V_per_m2": null}, "Te1": {"Vzz_1e21_V_per_m2": 4.62, "asymmetry": 0.35}, "Te2": {"Vzz_1e21_V_per_m2": 4.65, "asymmetry": 0.44}}}, "structure": {"cell": {"a": 7.711, "b": 13.375, "c": 8.658, "beta": 107.31}, "sites": [["Tl", "2a", 0, 0, 0], ["Tl", "4g", 0, 0.3354, 0], ["Th", "4h", 0, 0.1676, 0.5], ["Pu", "2d", 0, 0.5, 0.5], ["Te", "4i", 0.2365, 0, 0.7229], ["Te", "8j", 0.2442, 0.3316, 0.726]], "relaxed_in": "r²SCAN+rVV10", "starting_structure": "a calculated one from the Alexandria database"}, "ground_state": {"method": "r²SCAN+rVV10", "program": "dft", "energy_above_hull_meV_per_atom": 64, "magnetic_order": "ferromagnetic", "kind_of_order_is_decided_in_this_method": false}, "notes_on_the_results": {"notes": ["In 10²¹ V/m², Vzz comes out as −8.31 (asymmetry 0.04) at Pu. That isn't given as a value, since the f shell may be partly filled, and this calculation can't be relied on for which of its orbitals are filled.", "At Tl1, Tl2, Te1 and Te2, a coarser mesh of k-points may change the gradient by up to a quarter, or by 0.04 × 10²¹ V/m² where it is small.", "The remaining notes are on the crystal's structure and ground state.", "The magnetic order is undecided, since the lowest states are too close to rank with confidence.", "Spin–orbit coupling takes the ground state's density of states at the Fermi level from 0.43 to 0.59 per eV per atom. So large a change may come from a sharp peak, and is then unreliable."]}, "run_times": {"this_property": ["r²SCAN+rVV10 single point with electric field gradients, 2 runs (12 atoms, spin-polarised): 2.8 min (245 k-points) and 5.7 min (480 k-points) on 16 vCPUs (Intel Xeon)."]}}